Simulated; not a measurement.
{"formula": "Ga3AlP4", "space_group": "P-43m", "property": "a dopant's or impurity's charge states, levels and formation energy", "of": {"defect": "interstitial Cu"}, "series": ["Guests between the atoms in Ga3AlP4 (P-43m)", "Cu between the atoms in different crystals"], "results": {"r²SCAN": {"method": {"name": "r²SCAN supercell at one k-point, searched from several starting structures in PBEsol, corrected for its size, and set against HSE06's band edges, with the energies of the states that are stable or nearly so from a larger supercell of 96 atoms", "program": "VASP 6.6.1 for the supercells and the alignment of the band edges, and our DFT code for the host's permittivities, gap in HSE06 and competing phases, with our own scripts for the search, the relaxations and the size correction", "known_error": "As it's run here, against 10 measured levels of interstitials (all in Si or Ge), this method was 0.08 eV off on average, or 7% of the gap (18% at worst), where guessing mid-gap is 27% off. Any that it didn't find in the gap (2) count as at its edge. That passed our mark. The tests of the method as it's run here weren't blind: the calculation, and our rules for which values count, were refined after results on those cases had been seen, though nothing was fitted to them. Formation energies were checked only for 8 interstitial 3d metals in Si, and were 0.43 eV (16%) from measured ones on average, and mostly too low.", "formation_energies": "They are VASP's, all shifted by under 0.01 eV, which is our DFT code's difference from it on single points at a charge of +1, each with its own elements. That is because VASP's PAW files here are lighter."}, "values": {"host_band_gap_in_HSE06_eV": 2.29, "stable_charges": [1, 0], "transition_levels": [{"charges": "+1/0", "above_valence_band_eV": 2.17, "below_conduction_band_eV": 0.12, "kind": "probably a shallow donor"}], "formation_energy_with_fermi_level_at_valence_band_top_eV": {"+1": 0.41, "0": 2.58}, "formation_energy_with_fermi_level_in_mid_gap_eV": 1.55, "growth_for_these_energies": {"favours_the_defect": "most", "chemical_potentials_from_elements_at_0_K_eV": {"Cu": 0.0}, "in_equilibrium_with": ["elemental Cu"]}, "unpaired_electrons": {"+1": 0, "0": 1}}, "bader_charges": {"method": "Bader's partition of r²SCAN's density in our DFT code, on VASP's structures and spins, in units of e. They are usually much smaller than formal charges.", "by_the_cell's_charge": {"+1": {"guest": 0.32, "nearest_neighbours": [{"element": "Ga", "count": 4, "mean_charge": 0.92, "in_the_perfect_crystal": 0.92}, {"element": "Al", "count": 2, "mean_charge": 2.22, "in_the_perfect_crystal": 2.21}, {"element": "P", "count": 4, "mean_charge": -1.26, "in_the_perfect_crystal": -1.24}]}, "0": {"guest": 0.2, "nearest_neighbours": [{"element": "Ga", "count": 4, "mean_charge": 0.9, "in_the_perfect_crystal": 0.92}, {"element": "Al", "count": 2, "mean_charge": 2.21, "in_the_perfect_crystal": 2.21}, {"element": "P", "count": 4, "mean_charge": -1.26, "in_the_perfect_crystal": -1.24}]}}}, "second_code": {"method": "Our DFT code repeated the stable states in r²SCAN as single points on VASP's structures and spins, with its own PAW files and its own energies of the elements. It then searched each for a lower electronic state, with the spin free and the atoms held. The structures, the band edges, any change in a larger supercell and any hydrogen-like estimate are taken from the first calculation, so those aren't checked.", "levels_above_valence_band": {"(+1/0)": {"VASP_eV": 2.17, "dft_eV": 2.17, "difference_as_percent_of_the_gap": 0.0}}, "formation_energy_from_the_elements_in_mid_gap": {"VASP_eV": 1.55, "dft_eV": 1.55, "difference_as_percent": 0.1}, "search_by_charge": {"+1": "It found no state more than 0.05 eV lower.", "0": "It found no state more than 0.05 eV lower."}}}, "HSE06": {"method": {"name": "HSE06 supercell at one k-point, with the atoms relaxed from where r²SCAN left them after a search in PBEsol, and corrected for its size, with r²SCAN's changes of energy in a larger supercell of 96 atoms", "program": "Our DFT code, after the semilocal runs in VASP 6.6.1, with our own scripts for the search, the relaxations and the size correction", "known_error": "As it's run here, against 9 measured levels of interstitials (all in Si or Ge), this method was 0.13 eV off on average, or 12% of the gap (28% at worst), where guessing mid-gap is 26% off. Any that it didn't find in the gap (2) count as at its edge. That missed our pass mark, since it lacked over a fifth of the levels. It gave no value for 1 more. The tests of the method as it's run here weren't blind: the calculation, and our rules for which values count, were refined after results on those cases had been seen, though nothing was fitted to them."}, "values": {"host_band_gap_eV": 2.29, "stable_charges": [1, 0], "transition_levels": [{"charges": "+1/0", "above_valence_band_eV": 2.14, "below_conduction_band_eV": 0.15, "doubt": "One of its states may have a widely spread carrier, so it is less sure"}]}}, "DD-RSH-CAM": {"method": {"name": "DD-RSH-CAM supercell at one k-point, with the atoms relaxed from where r²SCAN left them after a search in PBEsol, and corrected for its size, with r²SCAN's changes of energy in a larger supercell of 96 atoms", "program": "Our DFT code, after the semilocal runs in VASP 6.6.1, with our own scripts for the search, the relaxations and the size correction", "known_error": "As it's run here, against 9 measured levels of interstitials (all in Si or Ge), this method was 0.23 eV off on average, or 20% of the gap (54% at worst), and mostly too high, where guessing mid-gap is 26% off. Any that it didn't find in the gap (2) count as at its edge. That missed our pass mark, since it lacked over a fifth of the levels. It gave no value for 1 more. The tests of the method as it's run here weren't blind: the calculation, and our rules for which values count, were refined after results on those cases had been seen, though nothing was fitted to them."}, "values": {"stable_charges": null, "transition_levels": null}}}, "agreement": "The functionals r²SCAN and HSE06 agree that this defect can turn positive (a donor level), and that it is stable at a charge of +1 and 0. A level counts here however deep it is, and needn't dope the crystal. The defect has no settled list of charges in DD-RSH-CAM. The one level that can be compared is (+1/0): r²SCAN and HSE06 put it 95% and 93% of the way up their gaps, and differ by 2% of the gap. Levels that aren't settled in DD-RSH-CAM are left out of this comparison, and may differ more. These results aren't independent: the hybrids start from r²SCAN's structures and spins, or from each other's, and try no other charge, and r²SCAN takes HSE06's band edges.", "formation_energy_from_the_elements_in_mid_gap": {"about": "The guest comes from its element at 0 K, and any atom that it replaces returns to its own, so no compound limits their chemical potentials. The Fermi level is in the middle of HSE06's gap, and each method has its own lowest charge there. The elements have r²SCAN's structures and magnetic orders in each method, but for weak moments and moves worth under 0.05 eV, and any change that r²SCAN found in a larger supercell is added in each. Unless it's noted otherwise, the r²SCAN and rev-vdW-DF2 values are VASP's, shifted by our DFT code's difference from it on single points in r²SCAN. The HSE06 value comes from the same code and supercells as its levels, with no dispersion forces. The rev-vdW-DF2 value comes from single points in VASP on r²SCAN's structures and spins, at each charge within 0.5 eV of the lowest in r²SCAN. HSE06's and rev-vdW-DF2's formation energies haven't been checked against measurements.", "r²SCAN": {"program": "VASP, shifted towards our DFT code", "charge": 1, "energy_eV": 1.55}, "HSE06": {"program": "our DFT code", "charge": 1, "energy_eV": 1.35, "by_charge_with_fermi_level_at_valence_band_top_eV": {"+1": 0.21, "0": 2.35}}, "rev-vdW-DF2": {"program": "VASP, shifted towards our DFT code", "charge": 1, "energy_eV": 1.58}, "agreement": {"on_the_sign": "they agree", "spread_eV": 0.23, "spread_as_percent_of_the_mean_size": 15}}, "explaining_quantities": {"about": "These are for the first supercell, and the charges that came out stable, except those whose energy is only an estimate. Each functional relaxes from the last one's structure, and stops once it's predicted to gain under 8 meV more (16 in r²SCAN, after its first step), so distances may be a few hundredths of an Å off its own minimum, or still the last one's. One k-point can split bonds that should be equal, by as much as 6% for a soft centre in a narrow gap, and so a splitting of that size doesn't show a real distortion. A guest's move off its site may be false too. Orbitals are Kohn–Sham ones at the supercell's one k-point, which misses the band edges, and count from that functional's own valence-band top with no correction for the cell's charge, so they aren't transition levels. The nearest atoms needn't all be bonded.", "host_band_edges_on_r²SCAN's_structure_with_the_mean_potentials_aligned": {"r²SCAN": {"valence_band_top_eV": 0.0, "conduction_band_bottom_eV": 1.89}, "HSE06": {"valence_band_top_eV": -0.26, "conduction_band_bottom_eV": 2.03}}, "host_static_permittivity_in_r²SCAN_principal_values": [10.9, 10.9, 10.9], "r²SCAN": {"moments_and_shares": "within VASP's atomic spheres", "by_charge": {"+1": {"no_atom_moved_in_this_functional": true, "nearest_atoms_Å": {"P": [2.39, 2.39, 2.39, 2.4], "Al": [2.77, 2.78], "Ga": [2.77, 2.78, 2.79, 2.79]}, "largest_move_of_a_host_atom_Å": 0.07, "the_cell's_moment_μB": 0, "highest_filled_orbital": {"eV": -0.57, "percent_on_the_guest": 14}, "lowest_empty_orbital": {"eV": 1.79, "percent_on_the_guest": 18}}, "0": {"no_atom_moved_in_this_functional": true, "nearest_atoms_Å": {"P": [2.4, 2.4, 2.4, 2.4], "Al": [2.75, 2.75], "Ga": [2.77, 2.77, 2.78, 2.8]}, "largest_move_of_a_host_atom_Å": 0.08, "the_cell's_moment_μB": 1, "moment_on_the_guest_μB": 0.08, "highest_filled_orbital": {"eV": 1.73, "percent_on_the_guest": 18}, "lowest_empty_orbital": {"eV": 1.84, "percent_on_the_guest": 16}}}}, "HSE06": {"moments_and_shares": "Hirshfeld's and Voronoi's, in our DFT code", "by_charge": {"+1": {"no_atom_moved_in_this_functional": true, "nearest_atoms_Å": {"P": [2.39, 2.39, 2.39, 2.4], "Al": [2.77, 2.78], "Ga": [2.77, 2.78, 2.79, 2.79]}, "largest_move_of_a_host_atom_Å": 0.07, "the_cell's_moment_μB": 0, "highest_filled_orbital": {"eV": -0.64, "percent_on_the_guest": 4}, "lowest_empty_orbital": {"eV": 2.28, "percent_on_the_guest": 8}}, "0": {"no_atom_moved_in_this_functional": true, "nearest_atoms_Å": {"P": [2.4, 2.4, 2.4, 2.4], "Al": [2.75, 2.75], "Ga": [2.77, 2.77, 2.78, 2.8]}, "largest_move_of_a_host_atom_Å": 0.08, "the_cell's_moment_μB": 1, "moment_on_the_guest_μB": 0.07, "highest_filled_orbital": {"eV": 1.98, "percent_on_the_guest": 9}, "lowest_empty_orbital": {"eV": 2.31, "percent_on_the_guest": 8}}}}, "DD-RSH-CAM": {"moments_and_shares": "Hirshfeld's and Voronoi's, in our DFT code", "by_charge": {"+1": {"is_settled": false, "nearest_atoms_Å": {"P": [2.4, 2.4, 2.41, 2.41], "Al": [2.78, 2.78], "Ga": [2.78, 2.78, 2.79, 2.79]}, "largest_move_of_a_host_atom_Å": 0.07, "the_cell's_moment_μB": 0, "highest_filled_orbital": {"eV": -0.65, "percent_on_the_guest": 2}, "lowest_empty_orbital": {"eV": 2.45, "percent_on_the_guest": 7}}, "0": {"is_settled": false, "nearest_atoms_Å": {"P": [2.41, 2.41, 2.41, 2.41], "Al": [2.76, 2.76], "Ga": [2.77, 2.77, 2.78, 2.8]}, "largest_move_of_a_host_atom_Å": 0.09, "the_cell's_moment_μB": 1, "moment_on_the_guest_μB": 0.06, "highest_filled_orbital": {"eV": 1.99, "percent_on_the_guest": 7}, "lowest_empty_orbital": {"eV": 2.48, "percent_on_the_guest": 6}}}}}, "structure": {"host": {"relaxed_in": "r²SCAN", "relaxed_by": "our DFT code", "cell": {"a": 5.459}, "sites": [["Ga", "3c", 0, 0.5, 0.5], ["Al", "1a", 0, 0, 0], ["P", "4e", 0.25, 0.25, 0.25]], "starting_structure": "an ordered model of a disordered alloy, made by putting other elements into a structure from the Materials Project or the Crystallography Open Database and relaxing it with the learned potential PET-OMat"}, "defect_in_r²SCAN": {"supercell_vectors_Å": [[-5.459, -5.459, 5.459], [-5.459, 5.459, 5.459], [-5.459, 0.0, -10.919]], "the_16_nearest_atoms_from_the_guest_by_charge_Å": {"+1": [["P", 1.38, -1.37, 1.38], ["P", -1.39, -1.37, -1.39], ["P", 1.38, 1.38, -1.38], ["P", -1.39, 1.39, 1.38], ["Al", 2.77, 0.01, 0.0], ["Ga", 0.0, -2.77, 0.0], ["Al", -2.78, 0.01, -0.01], ["Ga", 0.0, 0.01, 2.78], ["Ga", -0.01, 0.01, -2.79], ["Ga", 0.0, 2.79, 0.0], ["P", 1.37, 1.38, 4.1], ["P", 4.1, 1.38, 1.37], ["P", -1.37, -4.1, 1.37], ["P", -1.37, -1.37, 4.11], ["P", 1.37, 4.1, 1.37], ["P", 4.11, -1.36, -1.37]], "0": [["P", 1.39, -1.38, 1.38], ["P", -1.38, 1.4, 1.38], ["P", -1.39, -1.38, -1.39], ["P", 1.38, 1.39, -1.39], ["Al", 2.75, 0.01, 0.0], ["Al", -2.75, 0.01, -0.01], ["Ga", 0.01, 0.01, 2.77], ["Ga", 0.0, -2.77, 0.0], ["Ga", -0.01, 0.01, -2.78], ["Ga", 0.0, 2.8, 0.0], ["P", 4.09, 1.37, 1.37], ["P", 4.1, -1.36, -1.35], ["P", -4.1, -1.36, 1.34], ["P", -1.36, -1.36, 4.1], ["P", -4.09, 1.37, -1.37], ["P", 1.36, -1.36, -4.11]]}}}, "notes": {"on all the methods": ["Charges from +3 to −1 were calculated, in a supercell of 48 atoms whose images lie 9.5 Å apart. There, at one mean-value k-point, away from Γ, VASP relaxed 86 defect structures with PBEsol, and then, with r²SCAN, the best at each charge that the defect held. A relaxation stops, often at its first step in the second functional, once it is predicted to gain under 4 meV more in the first or 8 meV in the second (16 after its first step), and that gain is counted. One that runs out of steps may have up to 50 meV left. The size correction (after Kumagai and Oba) uses a static permittivity of 10.9. Of the structures in PBEsol, 64 began from random places, at charges of +1, 0 and −1, and three of these came to no usable end. An earlier best structure at each such charge was also relaxed further in PBEsol, towards a tolerance of 0.2 meV. Where PBEsol left other forms near the best there, the lowest few were relaxed in r²SCAN too. That stage found no clearly lower state that is counted.", "Only its likeliest places and some random ones were calculated, so a lower one may have been missed.", "A guest that takes a host atom's site, and leaves that atom between the others, can count as this defect too, but the search often misses such forms. The values aren't compared with those of the two as separate defects, which may cost less.", "Every value leaves out spin–orbit coupling, which in r²SCAN narrows the host's gap by 0.02 eV (1%).", "The host was relaxed with its symmetry kept. On a coarser k-mesh that both codes took, VASP's gap with the supercell's PAW files differs from our DFT code's in HSE06 by +0.000 eV (+0.0%), and in DD-RSH-CAM by +0.007 eV (+0.3%).", "DD-RSH-CAM's share of exact exchange comes from the electronic permittivity in r²SCAN, and wasn't made self-consistent. Fitted to the screening in the random-phase approximation on r²SCAN's bands, its inverse range is 1.25 Å⁻¹.", "The search can still miss a lower structure. In 91 settled defects of a random sample, twelve further random starting structures at each charge that they held lowered the least energy at some Fermi level by over 0.1 eV in 11, in r²SCAN's first supercell. The median of those falls was 0.4 eV (17% of the gap), and the largest 1.9 eV. Counting unstable charges too, 27 of 424 states fell by over 0.1 eV. This record's search had one more round than was tested there, and how often that still misses a structure wasn't measured.", "To scale any error here, 0.1 eV is 4.4% of this crystal's gap in HSE06. The tests and other runs of ours that the methods' notes cite mostly used earlier builds of the programs."], "on r²SCAN": ["Aligned by the mean electrostatic potential, HSE06's valence-band top lies 0.26 eV below r²SCAN's, and its conduction-band bottom 0.14 eV above r²SCAN's, whose gap is 1.89 eV with the supercell's settings. Unless it is said below, a deep level stays put while those edges move, so its depth changes by that edge's shift.", "With r²SCAN, VASP also relaxed the states that are stable or nearly so in a larger supercell, of 96 atoms whose images lie 13.4 Å apart, and corrected them likewise. That changed their energies by −0.01 eV at +1, +0.12 eV at 0 and +0.27 eV at −1. The results include those changes, while the structures are the first cell's. Any other charge takes the change of the nearest one that was repeated. Counting from the valence-band top, the first cell alone gave (+1/0) at 2.04 eV. A still larger cell might move (+1/0) by up to as much again, either way.", "At a charge of 0 the electron has a wide orbital made of the band's own states, so that electron's energy is counted from the conduction-band bottom, and moves with it from r²SCAN to HSE06.", "At a charge of +1, it has 4 P at 2.39 Å, 4 Ga at 2.78 Å and 2 Al at 2.77 Å. At a charge of 0, with one unpaired electron and 51% of the atoms' spin on one Cu and four Ga, it has 4 P at 2.40 Å, 2 Al at 2.75 Å and 4 Ga at 2.77 to 2.80 Å.", "Where Cu has a partly filled d or f shell, its levels are less sure, since r²SCAN misplaces such a shell.", "With the Fermi level at the valence-band top, the formation energy is 5.05 eV at a charge of −1. By these runs that charge is never stable, and in a larger cell the defect may not keep it.", "The level (+1/0) is probably shallow, since nearly all of its depth is the correction for the cell's size.", "The chemical potentials rest on energies at 0 K in r²SCAN, by our DFT code, of the elements, the host and any competing phases, each relaxed within its symmetry and searched for lower magnetic states in small cells. Those phases were picked from lists of known and predicted crystals by earlier calculations and learned potentials' estimates, so one may have been missed. Unmeasured cells that seem to be only the host with a little of the guest weren't counted.", "Only the nearest neighbours are listed, so longer bonds may be left out."], "on HSE06": ["Our DFT code then relaxed the perfect cell and three of the defect's structures in HSE06, on the same lattice. The perfect cell's atoms hardly moved. The valence-band top and the gap of 2.29 eV are HSE06's by our DFT code for the crystal's own cell, whose atoms were relaxed likewise, but on a k-mesh and with its symmetry kept. That hardly changed the gap.", "A carrier is widely spread in the hybrid. Such an electron's level is less sure, and for interstitial 3d metals in Si has come out too shallow.", "At each structure's end our DFT code searched for a lower electronic state, with the net spin free. The atoms were held in that search, so it can miss a state that is lower only once they have moved. For the states that count it found none more than 0.03 eV lower.", "With r²SCAN, VASP also relaxed the states that are stable or nearly so in a larger supercell, of 96 atoms whose images lie 13.4 Å apart, and corrected them likewise. That changed their energies by −0.01 eV at +1, +0.12 eV at 0 and +0.27 eV at −1. HSE06 wasn't run in that cell, and its energies at those charges are given the same changes. A still larger cell might move a level by up to as much again, either way. Any other charge takes the change of the nearest one that was repeated.", "As the Fermi level rises through the gap, the defect's charge goes from +1 to 0. (+1/0) lies 2.14 eV above the valence-band top and 0.15 eV below the conduction-band bottom. No negative state was found to be stable in the gap (though the crossing (0/−1) lies only 0.15 eV inside the conduction band).", "Counting from the valence-band top, the study from r²SCAN's energies, in the same gap, has (+1/0) at 2.17 eV.", "At a charge of +1, it has 4 P at 2.39 Å, 4 Ga at 2.78 Å and 2 Al at 2.77 Å. At a charge of 0, with one unpaired electron, it has 4 P at 2.40 Å, 2 Al at 2.75 Å and 4 Ga at 2.77 to 2.80 Å.", "The defect's own relaxation in HSE06 gained 0.00 eV at +1, 0.00 eV at 0 and 0.00 eV at −1. At a charge of 0 a carrier has a wide orbital, which in so small a cell gains up to 0.13 eV too much by exchange with itself, so it may be bound that much less.", "Where Cu has a partly filled d or f shell, its levels are less sure, since its starting structures and spins come from semilocal functionals, and a hybrid too can misplace such a shell.", "Only the nearest neighbours are listed, so longer bonds may be left out."], "on DD-RSH-CAM": ["Our DFT code then relaxed the perfect cell and three of the defect's structures in DD-RSH-CAM, on the same lattice. The perfect cell's atoms moved by up to 0.01 Å, which gained 0.01 eV, and the defect's structures were given the same moves beforehand. The valence-band top and the gap of 2.38 eV are DD-RSH-CAM's by our DFT code for the crystal's own cell, whose atoms were relaxed likewise, but on a k-mesh and with its symmetry kept. That widened the gap by 0.01 eV. DD-RSH-CAM's share of exact exchange falls from 100% at short range to 11% at long range, which is the inverse of the crystal's electronic permittivity, and is half way between at 0.4 Å.", "At each structure's end our DFT code searched for a lower electronic state, with the net spin free. The atoms were held in that search, so it can miss a state that is lower only once they have moved. For the states that count it found none more than 0.03 eV lower.", "With r²SCAN, VASP also relaxed the states that are stable or nearly so in a larger supercell, of 96 atoms whose images lie 13.4 Å apart, and corrected them likewise. That changed their energies by −0.01 eV at +1, +0.12 eV at 0 and +0.27 eV at −1. DD-RSH-CAM wasn't run in that cell, and its energies at those charges are given the same changes. A still larger cell might move a level by up to as much again, either way. Any other charge takes the change of the nearest one that was repeated.", "Its levels in DD-RSH-CAM aren't settled, since at a charge of 0 a carrier has a wide orbital, which in so small a cell gains up to 0.2 eV too much by exchange with itself.", "Counting from the valence-band top, the study from r²SCAN's energies, in HSE06's gap of 2.3 eV, has (+1/0) at 2.17 eV. That puts (+1/0) 0.12 eV below HSE06's conduction-band bottom.", "These further numbers aren't settled. By DD-RSH-CAM's own states, at +1, 0 and −1, (+1/0) lies 0.15 eV below the conduction-band bottom. The energy of so spread an electron depends on the cell. At its one k-point, the perfect crystal's lowest empty level lies 0.28 eV above the conduction-band bottom, and the electron gains up to 0.21 eV by exchange with itself."]}, "run_times": ["HSE06 single point, with a search for lower states, in our DFT code (48 atoms): 100 s on 8 vCPUs (AMD EPYC).", "HSE06 relaxation, with a search for lower states, in our DFT code, 4 runs (48 to 49 atoms): 106 to 215 s each on 8 vCPUs (AMD EPYC, Intel Xeon).", "HSE06 band edges of the host in our DFT code, 2 runs (8 atoms): 13 s each on 16 vCPUs (AMD EPYC).", "HSE06 relaxation of the host's own cell in our DFT code (8 atoms): 9 s on 8 vCPUs (AMD EPYC).", "DD-RSH-CAM single point, with a search for lower states, in our DFT code (48 atoms): 170 s on 8 vCPUs (Intel Xeon).", "DD-RSH-CAM relaxation, with a search for lower states, in our DFT code, 4 runs (48 to 49 atoms): 154 to 327 s each on 8 vCPUs (AMD EPYC, Intel Xeon).", "DD-RSH-CAM band edges of the host in our DFT code, 2 runs (8 atoms): 11 s each on 16 vCPUs (AMD EPYC).", "DD-RSH-CAM relaxation of the host's own cell in our DFT code (8 atoms): 35 s on 8 vCPUs (Intel Xeon).", "HSE06 single point of a reference in our DFT code (1 atoms): 14 s on 8 vCPUs (AMD EPYC).", "r²SCAN single point, with a search for lower states, in our DFT code, 3 runs (48 to 49 atoms): 29 to 76 s each on 8 vCPUs (AMD EPYC, Intel Xeon).", "r²SCAN single point of a reference in our DFT code (1 atoms): 4 s on 8 vCPUs (AMD EPYC)."]}